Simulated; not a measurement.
{"formula": "La3Co2Ge2", "space_group": "Immm", "property": "electric field gradients and quadrupole couplings", "method": {"name": "r²SCAN", "program": "dft", "known_error": "In our tests on 74 crystals, none a known magnet or with a U, 83 quadrupole couplings lay typically 10% from the measured ones, but small ones can be far off, and in four salts with nearly degenerate d orbitals Fe's Mössbauer splittings were mostly 1.6 to 3 times too large."}, "notes": ["The gradients are for atoms at rest. Vzz is the tensor's principal value of largest size. A coupling is the size of eQVzz/h, for the isotope's tabulated quadrupole moment Q (Stone, IAEA, INDC(NDS)-0833, 2021). A site's number counts its element's sites in the structure's order.", "The gradients are those of the magnetic state, whose order, uneven filling of the orbitals or slight distortion can give a site a gradient or an asymmetry that the structure's symmetry forbids. Where it makes a site's atoms differ, the largest is given. An NQR line leaves out the hyperfine field of that order, which would split it.", "The remaining notes are on the crystal's structure and ground state.", "r²SCAN puts the magnetic metals Cr, Fe and Co too low in energy beside many of their compounds, so one that has been made can seem unstable, most of all where that element is among its competing phases.", "r²SCAN can give a metal moments that are too large, or that the real one lacks, and can choose the wrong order."], "caution": "Some of these results are doubtful; see the notes after them.", "structure": {"cell": {"a": 4.316, "b": 4.418, "c": 17.497}, "sites": [["La", "2a", 0, 0, 0], ["La", "4j", 0.5, 0, 0.1779], ["Co", "4i", 0, 0, 0.4357], ["Ge", "4j", 0.5, 0, 0.3675]], "relaxed_in": "r²SCAN", "starting_structure": "a calculated one from the Alexandria database"}, "values": {"sites": {"La1": {"Vzz_1e21_V_per_m2": -10.0, "asymmetry": 0.53, "isotope": "139La", "quadrupole_coupling_size_MHz": 50.0, "highest_NQR_line_MHz": 10.4}, "La2": {"Vzz_1e21_V_per_m2": 6.88, "asymmetry": 0.32, "isotope": "139La", "quadrupole_coupling_size_MHz": 34.3, "highest_NQR_line_MHz": 7.27}, "Co": {"Vzz_1e21_V_per_m2": -4.32, "asymmetry": 0.43, "Vzz_axis": "along a", "isotope": "59Co", "quadrupole_coupling_size_MHz": 43.9, "highest_NQR_line_MHz": 9.23}, "Ge": {"Vzz_1e21_V_per_m2": 2.08, "asymmetry": 0.85, "isotope": "73Ge", "quadrupole_coupling_size_MHz": 9.88, "highest_NQR_line_MHz": 1.55}}}, "ground_state": {"method": "r²SCAN", "program": "dft", "energy_above_hull_meV_per_atom": 131, "magnetic_order": "ferromagnetic"}, "notes_on_the_results": {"notes": ["By Löwdin's projections, Co's d orbitals hold 7.82 electrons, and dxy + dx²−y² − (dxz + dyz)/2 − dz² is +0.07, with z along the axis of Vzz. These counts move charge from anions to cations, so they compare only between sites with like neighbours, and to about 0.03 electron. A positive imbalance makes Vzz more positive, but uneven p orbitals, which aren't counted, often outweigh it.", "At La1, La2 and Ge, a coarser mesh of k-points may change the gradient by up to a quarter, or by 0.04 × 10²¹ V/m² where it is small.", "Where the asymmetry is near 1, Vzz's sign and axis say little."]}, "run_times": {"this_property": ["r²SCAN single point with electric field gradients, 2 runs (7 atoms, spin-polarised): 42 s (1,125 k-points) and 71 s (2,352 k-points) on 16 vCPUs (AMD EPYC).", "r²SCAN single point (7 atoms, 576 k-points, spin-polarised): 32 s on 16 vCPUs (AMD EPYC).", "Together these used 39 vCPU-minutes."]}}